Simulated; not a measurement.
{"formula": "Zn2(BO3)(OH)·H2O", "space_group": "P1", "property": "effective masses", "method": {"name": "r²SCAN+rVV10 without spin–orbit coupling or phonons, as the bare bands' conductivity masses, averaged over each edge's carriers at 300 K", "program": "The DFT code and BoltzTraP2 26.3.1", "known_error": "In our tests against HSE06 with spin–orbit coupling, r²SCAN's mean masses were 8% off for the electrons of 12 semiconductors and 13% off for the holes of nine, which were mostly too light."}, "notes": ["A carrier's mass is the harmonic mean over directions.", "The distance to the next band is the least at one k-point, among the states within 0.1 eV of the edge.", "Coordinates of k are in the reciprocal axes of the conventional cell.", "The remaining notes are on the crystal's structure and ground state.", "The gap in r²SCAN+rVV10 is typically 20 to 30% too narrow, by our tests."], "structure": {"cell": {"a": 4.871, "b": 4.969, "c": 5.8, "alpha": 88.73, "beta": 91.39, "gamma": 119.29}, "sites": [["Zn", "1a", 0, 0, 0], ["Zn", "1a", 0.3373, 0.6764, 0.7588], ["H", "1a", 0.0941, 0.8521, 0.3907], ["H", "1a", 0.267, 0.5096, 0.3656], ["H", "1a", 0.7525, 0.8545, 0.388], ["B", "1a", 0.6658, 0.3424, 0.8916], ["O", "1a", 0.3686, 0.7141, 0.4304], ["O", "1a", 0.3891, 0.3494, 0.9089], ["O", "1a", 0.6633, 0.0664, 0.8871], ["O", "1a", 0.9423, 0.6166, 0.879], ["O", "1a", 0.9806, 0.9649, 0.3415]], "relaxed_in": "r²SCAN+rVV10", "starting_structure": "a calculated one from the Open Quantum Materials Database"}, "values": {"electron_mass_mₑ": 0.5, "electron_masses_by_direction_mₑ": {"at 9° from a": 0.48, "at 10° from [01−1]": 0.5, "at 20° from [011]": 0.51}, "electron_mass_within_layers_mₑ": 0.49, "electron_density_of_states_mass_mₑ": 0.49, "effective_density_of_conduction_states_at_300_K_per_cm3": 8.7e+18, "conduction_bottom_at": "Γ", "distance_to_the_next_conduction_band_eV": 3.82, "hole_mass_mₑ": 2.1, "hole_masses_by_direction_mₑ": {"at 12° from a": 1.1, "at 12° from the normal to the ac plane": 2.0, "at 4° from the normal to the ab plane": 16}, "hole_mass_within_layers_mₑ": 1.4, "hole_density_of_states_mass_mₑ": 4.6, "effective_density_of_valence_states_at_300_K_per_cm3": 2.4e+20, "valence_top_at": "near k = (−0.64, 0.3, 0.02)", "distance_to_the_next_valence_band_eV": 0.24}, "ground_state": {"method": "r²SCAN+rVV10", "program": "dft", "energy_above_hull_meV_per_atom": 37, "magnetic_order": "none"}, "run_times": {"this_property": ["r²SCAN+rVV10 single point with band energies, 5 runs (11 atoms, 80 k-points): from 8 s (bands at 264 k-points) to 16 s (bands at 320 k-points) on 16 vCPUs (Intel Xeon), summing to 56 s.", "r²SCAN+rVV10 single point with band energies (11 atoms, 80 k-points, bands at 1 k-point): 19 s on 4 vCPUs (Intel Xeon).", "BoltzTraP2, band interpolation and Boltzmann transport (11 atoms, 3 bands, 770 irreducible k-points): 17 s on 4 vCPUs (AMD EPYC).", "Together these used 17 vCPU-minutes."]}}